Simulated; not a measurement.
{"formula": "AgZn", "space_group": "Pm-3m", "property": "relaxed structure and formation energy", "method": {"name": "r²SCAN", "program": "dft", "known_error": "On alloys and other crystals with few anions or none in our tests, it missed measured formation enthalpies by 0.05 eV per atom and volumes by 1.5% on average."}, "notes": ["A learned potential took the relaxation's first steps, and DFT finished it. No distortion of lower symmetry was looked for, except any that an order of spins or orbitals brings, so the crystal may be unstable against one.", "The hull is built from a list of measured and predicted phases of these elements, in the same method. Most of those were relaxed by a learned potential and then loosely by DFT, which in a few left the potential's cell as it was.", "In our tests the cohesive energies of 22 transition metals missed by 0.4 eV per atom on average, and a compound carries its elements' errors in proportion.", "The states at the Fermi level are averaged over about 0.1 eV.", "The formation energy is relative to fcc Ag and hcp Zn.", "A real form can lie above another if it is made at high pressure or temperature. DFT can also misrank two forms, as r²SCAN puts rutile above anatase, and hcp Co above bcc."], "caution": "Some of these results are doubtful; see the notes after them.", "values": {"formation_energy_eV_per_atom": -0.032, "energy_above_hull_meV_per_atom": 17, "cohesive_energy_eV_per_atom": 2.2, "band_gap_eV": 0.0, "states_at_fermi_level_per_eV_per_atom": 0.23, "unenhanced_sommerfeld_coefficient_mJ_per_K2_per_mol_of_atoms": 0.55, "density_g_per_cm3": 9.29, "volume_Å3_per_atom": 15.49, "magnetic_order": "none", "dimensions_of_bonding": 3, "is_polar": false, "nearest_neighbours_Å": {"Ag–Zn": 2.72}, "neighbours": {"Ag": "8 Zn at 2.72 Å and 6 Ag at 3.14 Å", "Zn": "8 Ag at 2.72 Å and 6 Zn at 3.14 Å"}, "lowest_mixture_of_other_formulas": [{"formula": "Ag6Zn7", "space_group": "R-3m", "share_of_atoms": 0.812, "formation_energy_eV_per_atom": -0.052, "structure_is_from": "Alexandria"}, {"formula": "Ag2Zn", "space_group": "P-62m", "share_of_atoms": 0.188, "formation_energy_eV_per_atom": -0.038, "structure_is_from": "Alexandria"}], "energy_above_that_mixture_meV_per_atom": 17}, "measured": ["Measured at an unlisted temperature: a = 3.156 Å (Wyckoff, Crystal Structures, volume 1, 1963; COD 9008800). The relaxed volume is 1.4% smaller.", "The measured Debye temperature is 217 K, from the low-temperature heat capacity, on a polycrystal (Abriata et al., Physical Review B, 1970).", "Measured on ZnAg (phase not stated): band gap 0 eV (metallic, no gap).", "Measured: formation enthalpy -13 kJ/mol.", "Measured: formation enthalpy -13 kJ/mol, or -0.068 eV/atom.", "Measured: volume 15.72 Å³/atom (diffraction)."], "structure": {"cell": {"a": 3.141}, "sites": [["Ag", "1a", 0, 0, 0], ["Zn", "1b", 0.5, 0.5, 0.5]], "relaxed_in": "r²SCAN", "before_relaxation": {"source": "a measured one from the Crystallography Open Database", "space_group": "Pm-3m", "cell": {"a": 3.156}, "sites": [["Ag", "1a", 0, 0, 0], ["Zn", "1b", 0.5, 0.5, 0.5]]}}, "notes_on_the_results": {"notes": ["Another structure of this formula, one from the Materials Project in space group Pm, lies 8 meV per atom below the crystal. That structure has a formation energy of −0.039 eV per atom and 15.6 Å³ per atom, and is listed with 18 atoms in its primitive cell. On its own mesh of k-points, that structure's gap is zero in r²SCAN.", "The relaxed crystal is itself among the listed phases, one from the Materials Project, and the Materials Project or the COD lists a sample in its space group.", "No lower state came from starting with parallel spins."]}, "run_times": {"relaxation_and_ground_state": ["r²SCAN single point, 4 runs (2 atoms): from 2 s (7×7×7 k-mesh, spin-polarised) to 6 s (13×13×13 k-mesh, spin-polarised, light settings) on 4 vCPUs (Intel Xeon), summing to 13 s.", "r²SCAN relaxation, 2 runs (2 atoms, 4 steps): 9 s (2,916 k-points) and 18 s (6,912 k-points) on 4 vCPUs (Intel Xeon).", "r²SCAN single point with band energies (2 atoms, 1,372 k-points, bands at 231 k-points): 2 s on 4 vCPUs (AMD EPYC 9R45).", "Together these used 2.8 vCPU-minutes."]}}